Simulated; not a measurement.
{"formula": "CuAl2O4", "space_group": "Fd-3m", "property": "relaxed structure and ground state", "method": {"name": "PBEsol", "program": "VASP 6.6.1", "in_general": "The crystal is relaxed with density functional theory in VASP, a plane-wave PAW code, using PBEsol, a GGA functional, with spin. DFT starts from a learned potential's guess (PET-MAD or PET-OMat) where that lies near the starting structure, and from the starting structure too where the guess goes far. A few collinear magnetic orders are tried wherever a moment survives, and the relaxation keeps the starting symmetry unless such an order lowers it. All this is at 0 K, for perfectly ordered crystals, without zero-point energy, spin–orbit coupling, a Hubbard U or long-range dispersion forces. VASP gives the energies, forces and stresses, and our own optimiser moves the atoms and the cell, with the stress corrected for the finite cutoff.", "caveats": ["The ground state's runs didn't search the filling of the open d or f shell, so a state of lower energy, perhaps with a gap, may have been missed.", "It is calculated as a normal spinel, with all the Cu on the tetrahedral sites. Real samples are partly inverted."]}, "structure": {"origin_choice": 2, "cell": {"a": 8.082}, "sites": [["Cu", "8a", 0.125, 0.125, 0.125], ["Al", "16d", 0.5, 0.5, 0.5], ["O", "32e", 0.2642, 0.2642, 0.2642]], "relaxed_in": "PBEsol", "starting_structure": "a calculated one from the Materials Project", "before_relaxation": {"space_group": "Fd-3m", "origin_choice": 2, "cell": {"a": 8.062}, "sites": [["Cu", "8a", 0.125, 0.125, 0.125], ["Al", "16d", 0.5, 0.5, 0.5], ["O", "32e", 0.2645, 0.2645, 0.2645]]}}, "values": {"volume_Å3_per_atom": 9.43, "density_g_per_cm3": 4.57, "formation_energy_eV_per_atom": -2.322, "band_gap_eV": 0.0, "magnetic_order": "ferromagnetic", "net_spin_moment_μB_per_formula_unit": 1.0, "largest_atomic_spin_moment_μB": 0.62}, "notes_on_the_results": {"notes": ["Relaxed CuAl₂O₄: space group Fd-3m, 14 atoms in the primitive cell, 9.43 Å³ per atom, 4.57 g/cm³", "Neighbours: Cu has 4 O at 1.95 Å [CuO₄ tetrahedron]. Al has 6 O at 1.91 Å [AlO₆ octahedron, angles 83 to 97°]. O has 3 Al at 1.91 Å and 1 Cu at 1.95 Å. The shortest Al–Al distance is 2.86 Å, Cu–Al 3.35 Å and Cu–Cu 3.50 Å.", "Formation energy: −2.322 eV per atom, from fcc Cu (space group Fm-3m), fcc Al (space group Fm-3m) and O₂ molecules.", "Magnetism: ferromagnetic, with a net moment of 1.00 μB per formula unit (μ₀M = 0.177 T). The moments within atomic spheres, whose radii are about 0.4 of each atom's shortest bond and so grow with it, are Cu 0.62, O 0.08 μB.", "This is the lowest state found from 15 collinear starts. On the structure relaxed from parallel spins, rougher runs with fewer k-points give the states these energies in meV per Cu, by the share of Cu–Cu pairs that are opposed: parallel, 0; all at 3.50 Å and all at 6.70 Å, +16.8; 1/4 at 3.50 Å and 7/12 at 6.70 Å, +28; 1/4 at 3.50 Å and 3/4 at 6.70 Å, +32. With the full k-points, and relaxed only where that promised a gain, the best other state lies 19.9 meV per Cu higher. The list leaves out further states, from +40 up.", "Band gap (PBEsol): none, so it is a metal. The density of states at the Fermi level, averaged over about 0.1 eV, is 0.70 per eV per atom. Its spin polarisation is 100%, in favour of the minority spin. It is a half-metal: the majority spin has a gap of 3.58 eV, with the Fermi level 0.18 eV above the gap's lower edge."]}, "run_times": {"this_calculation": ["VASP, PBEsol single point, 16 runs (14 atoms): from 12 s (5×5×5 k-mesh, light settings) to 64 s (7×7×7 k-mesh, spin-polarised) on 16 vCPUs, summing to 10 min.", "VASP, PBEsol single point, 4 runs (spin-polarised, light settings): from 43 s (28 atoms, 64 k-points) to 5.7 min (56 atoms, 32 k-points) on 32 vCPUs (Intel Xeon), summing to 9.9 min.", "The learned potential PET-OMat, finite-difference Hessian to precondition DFT's relaxation (14 atoms): 11 s on 4 vCPUs (AMD EPYC).", "VASP, PBEsol relaxation (14 atoms, 6×6×6 k-mesh, spin-polarised, 3 steps): 2.0 min on 16 vCPUs (AMD EPYC).", "VASP, PBEsol single point with band energies (14 atoms, 7×7×7 k-mesh, bands at 56 k-points, spin-polarised): 99 s on 16 vCPUs (AMD EPYC).", "Together these used 9.0 vCPU-hours."]}}